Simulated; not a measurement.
{"formula": "AgCuIrO4", "space_group": "Imma", "property": "band gap", "method": {"name": "HSE06, without phonons or spin–orbit coupling", "program": "dft", "known_error": "In our tests on 44 magnetic insulators of 3d metals, HSE06 missed the measured gap, mostly an edge of absorption, by 0.7 eV on average, and was usually too wide."}, "notes": ["The least direct gap is taken within one spin.", "HSE06's band edges were sought on its k-mesh, at points where the ground state's bands lie at or near their edges, and where its own levels pointed to a narrower gap. So a place that symmetry doesn't fix is usually taken from those bands, and is only rough.", "HSE06 with spin–orbit coupling isn't set up here for magnets.", "Spin–orbit coupling, which is left out, may change this gap.", "An atomic sphere holds only a third to three quarters of a 4d or 5d ion's spin.", "Coordinates of k are in the reciprocal axes of the conventional cell.", "The remaining notes are on the crystal's structure and ground state.", "r²SCAN binds monovalent Cu in oxides too weakly against divalent Cu and the metal, by about 0.1 eV for each Cu atom in our test against measurement. So it makes Cu₂O unstable against CuO and Cu, though the real one is stable.", "Without a U, r²SCAN can turn an insulating oxide or halide with moments into a metal.", "The magnetic orders were compared without spin–orbit coupling, which is strong on Ir, and can change which is lowest.", "r²SCAN can give a metal moments that are too large, or that the real one lacks, and can choose the wrong order."], "caution": "Some of these results are doubtful; see the notes after them.", "structure": {"cell": {"a": 5.62, "b": 6.199, "c": 9.844}, "sites": [["Ag", "4e", 0, 0.25, 0.6726], ["Cu", "4c", 0.25, 0.25, 0.25], ["Ir", "4a", 0, 0, 0], ["O", "8h", 0, 0.0482, 0.1984], ["O", "8i", 0.2194, 0.25, 0.9871]], "relaxed_in": "r²SCAN", "starting_structure": "a calculated one from the Alexandria database"}, "values": {"band_gap_eV": 0.16, "gap_type": "indirect", "valence_top_at": "near k = (0.42, 0.44, 0.08)", "conduction_bottom_at": "zone-boundary point k = (0, 0, 1)", "least_direct_gap_eV": 0.45, "least_direct_gap_at": "zone-boundary point k = (0, 0, 1)", "band_gap_with_spin_orbit_eV": null, "sizes_of_the_largest_moments_within_atomic_spheres_μB": {"Ir": 0.83, "Cu": 0.66, "O": 0.17}}, "ground_state": {"method": "r²SCAN", "program": "dft", "energy_above_hull_meV_per_atom": 67, "band_gap_eV": 0.0, "band_gap_with_spin_orbit_eV": 0.0, "magnetic_order": "ferrimagnetic"}, "notes_on_the_results": {"notes": ["Both edges belong to the minority spin.", "HSE06 can hold up moments and open a false gap in a compound of a 4d or 5d metal that is really a metal, as many ruthenates and molybdates are.", "The remaining notes are on the crystal's structure and ground state.", "Spin–orbit coupling takes the ground state's density of states at the Fermi level from 0.40 to 0.56 per eV per atom. So large a change may come from a sharp peak, and is then unreliable.", "Spin–orbit coupling takes the ground state's largest spin moment from 0.60 to 0.40 μB."]}, "run_times": {"this_property": ["HSE06 single point with band energies, 3 runs (14 atoms, 5×5×5 k-mesh, spin-polarised): from 93 s (bands at 13 k-points) to 1.7 min (bands at 4 k-points) on 16 vCPUs (AMD EPYC), summing to 4.9 min.", "PBEsol+U single point, 4 runs (14 atoms, 16 k-points, spin-polarised): 7 to 9 s each on 4 vCPUs (AMD EPYC), summing to 32 s.", "PBEsol+U search for the lowest filling of the orbitals (14 atoms, 16 k-points, spin-polarised, light settings): 56 s on 4 vCPUs (AMD EPYC).", "Together these used 84 vCPU-minutes."]}}